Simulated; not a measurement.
{"formula": "TlNO3", "space_group": "Pnma", "property": "relaxed structure and formation energy", "method": {"name": "r²SCAN", "program": "our DFT code", "known_error": "On oxides and halides in our tests, it missed measured formation enthalpies by 0.07 eV per atom and volumes by 1% on average. Its competing phases and elements may have used any of our builds. Put on one zero, their energies agreed within 0.13 meV per atom in nine of ten, but about one magnetic run in fifty ended in another state."}, "notes": ["A learned potential took the relaxation's first steps, and DFT finished it. No distortion of lower symmetry was looked for, except any that an order of spins or orbitals brings, so the crystal may be unstable against one.", "The values with spin–orbit coupling rest on a further run, with no atom moved. All the others leave it out. In our tests on six compounds, our DFT code and VASP differed by 0.01 eV per atom on average in the coupling's effect on the formation energy.", "The hull is built from a list of measured and predicted phases of these elements, in the same method. Most of those were relaxed by a learned potential and then loosely by DFT, which in a few left the potential's cell as it was.", "Without spin–orbit coupling, which lowers free atoms of Tl, Pb, Bi and Po, the cohesive energy is too high.", "A label such as N1 counts that element's sites, in the structure's order.", "The formation energy is relative to hcp Tl, N₂ molecules and O₂ molecules.", "The gap in r²SCAN is typically 20 to 30% too narrow, by our tests."], "values": {"formation_energy_eV_per_atom": -0.593, "energy_above_hull_meV_per_atom": 0, "cohesive_energy_eV_per_atom": 3.67, "band_gap_eV": 3.35, "gap_is_direct": false, "least_direct_gap_eV": 3.4, "density_g_per_cm3": 5.87, "volume_Å3_per_atom": 15.06, "magnetic_order": "none", "formation_energy_with_spin_orbit_eV_per_atom": -0.554, "band_gap_with_spin_orbit_eV": 3.25, "least_direct_gap_with_spin_orbit_eV": 3.25, "dimensions_of_bonding": 3, "is_polar": false, "nearest_neighbours_Å": {"N–O": 1.24, "Tl–O": 2.91}, "neighbours": {"Tl": "12 O at 2.91 to 3.50 Å [3 more O at 4.16 to 4.21 Å]", "N1 and N2": "3 O at 1.24 to 1.27 Å", "O1, O2 and O3": "1 N at 1.24 to 1.27 Å and 4 Tl at 2.91 to 3.25 Å", "O4": "1 N at 1.25 Å and 4 Tl (2 at 3.00 and 2 at 3.42 Å)", "O5": "1 N at 1.25 Å and 2 Tl at 2.97 and 2.98 Å"}, "shortest_distances_of_other_pairs_Å": {"Tl–N": 3.48, "Tl–Tl": 3.9}, "lowest_mixture_of_other_formulas": [{"formula": "Tl(NO3)2", "space_group": "P1", "share_of_atoms": 0.6, "formation_energy_eV_per_atom": -0.419, "structure_is_by_analogy": true}, {"formula": "Tl2O3", "space_group": "Ia-3", "share_of_atoms": 0.333, "formation_energy_eV_per_atom": -0.783, "structure_is_from": "the Materials Project"}, {"formula": "N2", "space_group": "Pa-3", "share_of_atoms": 0.067, "formation_energy_eV_per_atom": -0.016, "structure_is_from": "the Materials Project"}], "energy_above_that_mixture_meV_per_atom": -80}, "measured": ["Measured at 300 K: a = 12.355 Å, b = 8.025 Å and c = 6.298 Å (Sastry et al., Acta Crystallographica C, 1994; COD 2010258). The relaxed volume is 3.5% smaller. In the measured cell, the relaxed fractional coordinates put every atom within 0.08 Å of its measured place.", "The measured heat capacity is 19.9 J/(K·mol of atoms), at 298 K (quoted by the CRC Handbook of Chemistry and Physics, 2000).", "The measured standard entropy is 32.14 J/(K·mol of atoms), at 298 K (quoted by the CRC Handbook of Chemistry and Physics, 2000).", "Measured: density 5.55 g/cm³ (288 to 298 K).", "Measured: density 5.5 g/cm³.", "Measured: density 5.556 g/cm³ (γ, orthorhombic, 295 K).", "Measured: formation enthalpy -242 kJ/mol (orthorhombic, 298 K).", "Measured: formation enthalpy -244 kJ/mol (298 K).", "Measured: formation enthalpy -0.502 eV/atom (orthorhombic, 298 K).", "Measured: volume 15.61 Å³/atom (300 K, diffraction)."], "structure": {"cell": {"a": 12.215, "b": 7.941, "c": 6.21}, "sites": [["Tl", "8d", 0.1261, 0.0047, 0.2094], ["N", "4c", 0.109, 0.25, 0.7367], ["N", "4c", 0.3608, 0.25, 0.1641], ["O", "4c", 0.0384, 0.25, 0.8866], ["O", "4c", 0.2917, 0.25, 0.011], ["O", "4c", 0.3265, 0.25, 0.3529], ["O", "4c", 0.4604, 0.25, 0.1201], ["O", "8d", 0.1428, 0.1128, 0.6655]], "relaxed_in": "r²SCAN", "before_relaxation": {"source": "a measured one from the Crystallography Open Database", "space_group": "Pnma", "cell": {"a": 12.355, "b": 8.025, "c": 6.298}, "sites": [["Tl", "8d", 0.1244, 0.0038, 0.2142], ["N", "4c", 0.1103, 0.25, 0.7396], ["N", "4c", 0.3616, 0.25, 0.1645], ["O", "4c", 0.0423, 0.25, 0.8869], ["O", "4c", 0.2906, 0.25, 0.0221], ["O", "4c", 0.3324, 0.25, 0.3523], ["O", "4c", 0.4586, 0.25, 0.1126], ["O", "8d", 0.1431, 0.1156, 0.669]]}}, "notes_on_the_results": {"notes": ["Through its 12 O, Tl shares faces with 6 Tl, edges with 4 N, and corners with 12 Tl and 4 N. Through its 3 O, each N shares edges with 4 Tl, and corners with 4 Tl.", "Another structure of this formula, one from the Materials Project in space group P3_1, lies 1 meV per atom above the crystal, which counts as a tie, and has nearly the same volume.", "The relaxed crystal is itself among the listed phases, one from the Materials Project, and the Materials Project or the COD lists a sample in its space group.", "No moments survive from a start with parallel spins.", "The band gap is indirect, from Γ to a point near k = (0, 0.4, 0.39). The least direct gap lies at Γ. Here k is in the reciprocal axes of the conventional cell."]}, "run_times": {"relaxation_and_ground_state": ["The learned potential PET-MAD, first guess at the structure, which DFT may not use (40 atoms): 12 s on 4 vCPUs (AMD EPYC).", "Our DFT code, r²SCAN single point, 2 runs (40 atoms): 10 s (12 k-points) and 26 s (18 k-points, spin-polarised) on 4 vCPUs.", "Our DFT code, r²SCAN relaxation (40 atoms, 18 k-points, 6 steps): 34 s on 4 vCPUs (Intel Xeon 6975P-C).", "Our DFT code, r²SCAN relaxation (40 atoms, 72 k-points, 2 steps): 13 s on 16 vCPUs (AMD EPYC).", "Our DFT code, r²SCAN single point with band energies, 4 runs (40 atoms, 18 k-points): from 18 s (bands at 7 k-points) to 2.2 min (bands at 43 k-points) on 4 vCPUs, summing to 3.9 min.", "Our DFT code, r²SCAN+SOC single point with band energies (40 atoms, 12 k-points, bands at 13 k-points): 1.9 min on 4 vCPUs (Intel Xeon Platinum 8259CL).", "Together these used 32 vCPU-minutes."]}}